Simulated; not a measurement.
{"formula": "Ta3Fe20B6", "space_group": "Fm-3m", "property": "magnetic ground state among collinear orders", "method": {"name": "r²SCAN", "program": "dft", "known_error": "On metals of V to Ni other than oxides and halides in our tests, it told rightly whether a magnet has a net moment or is an antiferromagnet in 82 of 96, made strong magnets' net moments 14% too large on average, and gave moments to 13 of 22 that have no magnetic order. Its competing phases and elements may have used any of our builds. Put on one zero, their energies agreed within 0.13 meV per atom in nine of ten, but about one magnetic run in fifty ended in another state."}, "notes": ["The moments are spins alone, and a site's is that within a sphere whose radius is about 0.4 of its atom's shortest bond.", "A label such as Ta1 counts that element's sites, in the structure's order.", "The values with spin–orbit coupling rest on a further run, with no atom moved and the spins started along c. All the others leave it out.", "Moments that are too large can reverse the polarisation's sign, as they do in iron.", "r²SCAN puts the magnetic metals Cr, Fe and Co too low in energy beside many of their compounds, so one that has been made can seem unstable, most of all where that element is among its competing phases.", "In our tests r²SCAN made most magnetic metals' net moments too large, a few by over half. A weak moment can be several times too large, and even a large one may not be real."], "caution": "Some of these results are doubtful; see the notes after them.", "structure": {"cell": {"a": 10.751}, "sites": [["Ta", "4a", 0, 0, 0], ["Ta", "8c", 0.25, 0.25, 0.25], ["Fe", "32f", 0.3848, 0.3848, 0.3848], ["Fe", "48h", 0, 0.1743, 0.1743], ["B", "24e", 0.2704, 0, 0]], "relaxed_in": "r²SCAN", "starting_structure": "a calculated one from the Alexandria database"}, "values": {"magnetic_order": "ferrimagnetic", "kind_of_order_is_decided_in_this_method": true, "net_moment_μB_per_formula_unit": 42.84, "magnetisation_T": 1.61, "site_moments_μB": {"Ta1": -0.43, "Ta2": -0.6, "Fe1": 2.22, "Fe2": 2.46, "B": -0.2}, "spin_polarisation_at_fermi_level_percent": -56, "with_spin_orbit": {"sizes_of_spin_moments_μB": {"Ta": {"from": 0.43, "to": 0.6}, "Fe": {"from": 2.23, "to": 2.46}, "B": 0.2}, "net_spin_moment_μB_per_formula_unit": 42.84}, "without_it_on_the_same_k_points": {"sizes_of_spin_moments_μB": {"Ta": {"from": 0.43, "to": 0.6}, "Fe": {"from": 2.23, "to": 2.46}, "B": 0.2}, "net_spin_moment_μB_per_formula_unit": 42.85}, "list_of_orders": [{"order": "parallel spins on Fe1 and Fe2 with Ta2 opposed", "energy_meV_per_magnetic_atom": 0}, {"order": "spins opposed in none of the Fe2–Fe2 pairs at 2.30 Å, half of the Fe1–Fe1 pairs at 2.48 Å and half of the Fe2–Fe2 pairs at 2.65 Å", "energy_meV_per_magnetic_atom": 148}, {"order": "spins opposed in none of the Fe2–Fe2 pairs at 2.30 Å, none of the Fe1–Fe1 pairs at 2.48 Å and 2/3 of the Fe2–Fe2 pairs at 2.65 Å", "energy_meV_per_magnetic_atom": 162}, {"order": "spins opposed in all of the Fe2–Fe2 pairs at 2.30 Å, 1/3 of the Fe1–Fe1 pairs at 2.48 Å and 1/3 of the Fe2–Fe2 pairs at 2.65 Å", "energy_meV_per_magnetic_atom": 265}]}, "ground_state": {"method": "r²SCAN", "program": "dft", "energy_above_hull_meV_per_atom": 79}, "notes_on_the_results": {"notes": ["By their coarse meshes of k-points, the list's energies can be several meV off.", "The polarisation is averaged over about 0.1 eV, and is negative since it favours the minority spin.", "This is the lowest state found from 17 collinear starts. The list's distances and energies, per Fe, are from rougher runs with fewer k-points, on the structure relaxed from parallel spins. With the two compared states relaxed and with the full k-points, the best other state whose large spins aren't parallel lies 142 meV per Fe higher. The list leaves out further states, from +258 up."]}}